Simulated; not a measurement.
{"formula": "Zr3PtAl3Si2", "space_group": "P-62m", "property": "Bader charges", "method": {"name": "r²SCAN, with Bader's analysis of the density", "program": "our DFT code", "known_error": "In our tests on over 100 crystals, our DFT code's and VASP's mean charges of an element differed by 0.01 e in the median, and by about 0.3 e at most, in perchlorates, where our DFT code's match a calculation with all the electrons."}, "notes": ["A Bader charge is not an oxidation state: in a salt it's usually smaller, and in an alloy it also counts how the atoms share the space.", "Our own script averages the atoms' charges, and gives any maximum of the density on a bond between two like atoms of a non-metal or metalloid to those atoms.", "Electrons between the atoms, as in an electride, count as an atom's unless the density has a maximum there.", "The values leave out spin–orbit coupling."], "caution": "The crystal's structure or ground state is in some doubt; see the notes after the results.", "structure": {"cell": {"a": 6.743, "c": 3.898}, "sites": [["Zr", "3f", 0.4157, 0, 0], ["Pt", "1a", 0, 0, 0], ["Al", "3g", 0.753, 0, 0.5], ["Si", "2d", "1/3", "2/3", 0.5]], "relaxed_in": "r²SCAN", "starting_structure": "a calculated one from the Alexandria database"}, "values": {"mean_charges_e": {"Zr": 1.4, "Pt": -3.84, "Al": 1.56, "Si": -2.51}, "mean_basin_volumes_Å3": {"Zr": 14.9, "Pt": 31.9, "Al": 8.3, "Si": 26.1}}, "ground_state": {"method": "r²SCAN", "program": "our DFT code", "energy_above_hull_meV_per_atom": 87, "magnetic_order": "ferromagnetic"}, "notes_on_the_results": {"notes": ["The remaining notes are on the crystal's structure and ground state.", "DFT often gives a metal weak moments that the real one lacks, so this one's may not be real."]}, "run_times": {"this_property": ["Our DFT code, r²SCAN single point with Bader charges (9 atoms, 832 k-points, spin-polarised): 95 s on 4 vCPUs (Intel Xeon)."]}}